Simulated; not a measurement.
{"formula": "MnRu2", "space_group": "Cm", "property": "Mössbauer parameters", "of": {"nucleus": "99Ru"}, "method": {"name": "r²SCAN", "program": "dft", "known_error": "In our tests its isomer shifts missed 11 measured ones by 0.06 mm/s on average, of a range of 1.9."}, "notes": ["The parameters are for atoms at rest. Velocities are for the γ ray of 89.4 keV. The coupling is eQVzz, for the excited level's tabulated quadrupole moment Q of +231 mb (Stone, IAEA, INDC(NDS)-0833, 2021). A site's number counts its element's sites in the structure's order.", "The hyperfine field rests on the calculated magnetic order, leaves out its orbital and dipolar parts, which can be as large, and isn't given as a value. In our tests on two oxides, with parallel spins, it was 0.9 and 2.9 times the measured one.", "The isomer shift is against Ru metal, from the density at the nucleus by a straight line that is fitted to the measured shifts of 11 sites. Four of those are complex ions, which we calculated in salts of our own choice. We haven't compared this nucleus's calculated couplings with measured ones.", "The gradients are those of the magnetic state, whose order, uneven filling of the orbitals or slight distortion can give a site a gradient or an asymmetry that the structure's symmetry forbids.", "Where the asymmetry is near 1, the signs and Vzz's axis say little.", "The remaining notes are on the crystal's structure and ground state.", "r²SCAN can give a metal moments that are too large, or that the real one lacks, and can choose the wrong order.", "r²SCAN's large moments on Mn made several metals' volumes over 5% too large in our tests."], "caution": "Some of these results are doubtful; see the notes after them.", "structure": {"cell": {"a": 9.712, "b": 2.713, "c": 6.316, "beta": 103.68}, "sites": [["Mn", "2a", 0, 0, 0], ["Mn", "2a", 0.3235, 0, 0.6575], ["Ru", "2a", 0.0508, 0, 0.6067], ["Ru", "2a", 0.3829, 0, 0.275], ["Ru", "2a", 0.6611, 0, 0.3313], ["Ru", "2a", 0.7191, 0, 0.9438]], "relaxed_in": "r²SCAN", "starting_structure": "a calculated one from the Alexandria database"}, "values": {"sites": {"Ru1": {"isomer_shift_mm_per_s": 0.03, "quadrupole_coupling_mm_per_s": 0.07, "contact_hyperfine_field_T": null}, "Ru2": {"isomer_shift_mm_per_s": 0.05, "quadrupole_coupling_mm_per_s": 0.08, "Vzz_1e21_V_per_m2": 1.0, "asymmetry": 0.84, "Vzz_axis": "at 23° to its shortest bond (to Mn)", "contact_hyperfine_field_T": null}, "Ru3": {"isomer_shift_mm_per_s": 0.05, "quadrupole_coupling_mm_per_s": 0.23, "Vzz_1e21_V_per_m2": 3.03, "asymmetry": 0.73, "Vzz_axis": "at 67° to its shortest bond (to Ru)", "contact_hyperfine_field_T": null}, "Ru4": {"isomer_shift_mm_per_s": 0.01, "quadrupole_coupling_mm_per_s": -0.17, "Vzz_1e21_V_per_m2": -2.15, "asymmetry": 0.83, "Vzz_axis": "at 86° to its shortest bond (to Mn)", "contact_hyperfine_field_T": null}}, "mean_isomer_shift_mm_per_s": 0.03}, "ground_state": {"method": "r²SCAN", "program": "dft", "energy_above_hull_meV_per_atom": 58, "magnetic_order": "antiferromagnetic"}, "notes_on_the_results": {"notes": ["At Ru1, a coarser mesh of k-points changes the quadrupole coupling by 0.02 mm/s.", "So its gradient, in 10²¹ V/m², isn't given as a value: Vzz = +0.85 at 55° to its shortest bond (to Mn) and η = 0.18.", "At Ru1 the calculation gives a contact hyperfine field of size 8.0 T.", "At Ru2, a coarser mesh of k-points changes the quadrupole coupling by 0.01 mm/s.", "At Ru2 the calculation gives a contact hyperfine field of size 4.8 T.", "At Ru3 the calculation gives a contact hyperfine field of size 2.9 T.", "At Ru4, a coarser mesh of k-points changes the quadrupole coupling by 0.02 mm/s.", "At Ru4 the calculation gives a contact hyperfine field of size 6.5 T.", "By Löwdin's projections, Ru2's d orbitals hold 7.28 electrons, and dxy + dx²−y² − (dxz + dyz)/2 − dz² is −0.06, with z along the axis of Vzz; Ru3's d orbitals hold 7.30 electrons, and dxy + dx²−y² − (dxz + dyz)/2 − dz² is −0.10, with z along the axis of Vzz; Ru4's d orbitals hold 7.34 electrons, and dxy + dx²−y² − (dxz + dyz)/2 − dz² is −0.02, with z along the axis of Vzz. These counts move charge from anions to cations, so they compare only between sites with like neighbours, and to about 0.03 electron. A positive imbalance makes Vzz more positive, but uneven p orbitals, which aren't counted, often outweigh it.", "The remaining notes are on the crystal's structure and ground state.", "Another structure of this formula, one from Alexandria in space group Cmcm, lies 23 meV per atom below the crystal.", "In its magnetic order, a distortion strains the crystal by up to 0.2% and shifts atoms by up to 0.05 Å, which is averaged out in the structure that is given."]}, "run_times": {"this_property": ["r²SCAN single point with electric field gradients, 2 runs (12 atoms, spin-polarised): 4.7 min (594 k-points) and 8.4 min (1,248 k-points) on 16 vCPUs (Intel Xeon).", "r²SCAN single point (12 atoms, 594 k-points, spin-polarised): 5.7 min on 16 vCPUs (Intel Xeon).", "Together these used 5.0 vCPU-hours."]}}